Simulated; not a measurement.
{"formula": "Fe4Pd5", "space_group": "I4/mmm", "property": "magnetic ground state among collinear orders", "method": {"name": "r²SCAN", "program": "dft", "known_error": "On metals of V to Ni other than oxides and halides in our tests, it told rightly whether a magnet has a net moment or is an antiferromagnet in 82 of 96, made strong magnets' net moments 14% too large on average, and gave moments to 13 of 22 that have no magnetic order. Its competing phases and elements may have used one too. Put on one zero, their energies agreed within 0.13 meV per atom in nine of ten, but about one magnetic run in fifty ended in another state."}, "notes": ["The moments are spins alone, and a site's is that within a sphere whose radius is about 0.4 of its atom's shortest bond.", "A label such as Pd1 counts that element's sites, in the structure's order.", "Moments that are too large can reverse the polarisation's sign, as they do in iron.", "r²SCAN puts the magnetic metals Cr, Fe and Co too low in energy beside many of their compounds, so one that has been made can seem unstable, most of all where that element is among its competing phases.", "In our tests r²SCAN made most magnetic metals' net moments too large, a few by over half. A weak moment can be several times too large, and even a large one may not be real."], "caution": "Some of these results are doubtful; see the notes after them.", "structure": {"cell": {"a": 7.931, "c": 3.979}, "sites": [["Fe", "8i", 0.338, 0, 0], ["Pd", "2a", 0, 0, 0], ["Pd", "8h", 0.3293, 0.3293, 0]], "relaxed_in": "r²SCAN", "starting_structure": "a calculated one from the Alexandria database"}, "values": {"magnetic_order": "ferromagnetic", "kind_of_order_is_decided_in_this_method": true, "net_moment_μB_per_formula_unit": 14.38, "magnetisation_T": 1.34, "site_moments_μB": {"Fe": 3.29, "Pd1": 0.35, "Pd2": 0.35}, "spin_polarisation_at_fermi_level_percent": -72, "list_of_orders": [{"order": "parallel spins", "energy_meV_per_magnetic_atom": 0}, {"order": "spins opposed in none of the Fe–Fe pairs at 2.57 Å, none at 2.70 Å and half at 3.78 Å", "energy_meV_per_magnetic_atom": 38}, {"order": "spins opposed in none of the Fe–Fe pairs at 2.57 Å, none at 2.70 Å and all at 3.78 Å", "energy_meV_per_magnetic_atom": 70}, {"order": "spins opposed in none of the Fe–Fe pairs at 2.57 Å, half at 2.70 Å and none at 3.78 Å", "energy_meV_per_magnetic_atom": 88}, {"order": "spins opposed in all of the Fe–Fe pairs at 2.57 Å, half at 2.70 Å and none at 3.78 Å", "energy_meV_per_magnetic_atom": 193}]}, "ground_state": {"method": "r²SCAN", "program": "dft", "energy_above_hull_meV_per_atom": 43}, "notes_on_the_results": {"notes": ["By their coarse meshes of k-points, the list's energies can be several meV off.", "The polarisation is averaged over about 0.1 eV, and is negative since it favours the minority spin.", "This is the lowest state found from 14 collinear starts. The list's distances and energies, per Fe, are from rougher runs with fewer k-points, on the structure relaxed from parallel spins. With the two compared states relaxed and with the full k-points, the best other state lies 32 meV per Fe higher. The list leaves out further states, from +195 up."]}}